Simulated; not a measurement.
{"formula": "Sc4MnAg3", "space_group": "P4/mmm", "property": "magnetic moments under pressure", "method": {"name": "r²SCAN, from cells of slightly less and more volume with the shape and atoms relaxed, at 0 K", "program": "dft", "known_error": "In our tests of r²SCAN on three strongly magnetic metals, the net moment's fall with pressure was within 12% of the measured one in two of them, but three times too small in YFe₂, and in 29 crystals whose d ln m/d ln V was 1 or more, another meta-GGA found no magnetic order in half, and typically differed by a factor of two in the rest."}, "notes": ["The remaining notes are on the crystal's structure and ground state.", "r²SCAN can give a metal moments that are too large, or that the real one lacks, and can choose the wrong order."], "values": {"log_moment_slope_with_log_volume": 0.57, "hydrostatic_bulk_modulus_GPa": 80.1}, "structure": {"cell": {"a": 3.415, "c": 13.585}, "sites": [["Sc", "2g", 0, 0, 0.1209], ["Sc", "2g", 0, 0, 0.3744], ["Mn", "1c", 0.5, 0.5, 0], ["Ag", "1d", 0.5, 0.5, 0.5], ["Ag", "2h", 0.5, 0.5, 0.2468]], "relaxed_in": "r²SCAN", "starting_structure": "a calculated one from the Alexandria database"}, "ground_state": {"method": "r²SCAN", "program": "dft", "energy_above_hull_meV_per_atom": 21, "magnetic_order": "antiferromagnetic"}, "notes_on_the_results": {"notes": ["With 2% less and more volume (steps of 0.02 in ln V), and the shape and atoms relaxed, in the same magnetic order, the pressure changes by +1.67 and −1.54 GPa, which is a bulk modulus of 80.1 GPa. Each 1% of volume changes a by 0.36% and c by 0.28%.", "The integral of the spin density's size, which is 0.62 μB per atom, changes by −1.17% when squeezed and by +1.11% when stretched, so d ln m/d ln V is 0.57."]}, "run_times": {"this_property": ["r²SCAN relaxation in a fixed cell, 7 runs (16 atoms, 288 k-points, spin-polarised): from 24 s (1 step) to 62 s (3 steps) on 16 vCPUs (AMD EPYC), summing to 5.2 min."]}}